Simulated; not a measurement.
{"property": "core-level binding energies and their shifts (XPS)", "surface": "hydroxylated α-Al₂O₃(0001), with 15.3 bridging OH per nm²", "species": "What this step leaves on the surface.", "step": "Later ligand exchange, on hydroxylated α-Al₂O₃(0001), with 15.3 bridging OH per nm²: first GaEt₃ binds at O–H and loses Et as C₂H₆; and in this step the grafted group loses Et as C₂H₆ to another O–H", "equation": "O–H* + O–GaEt₂* → (O)₂GaEt* + C₂H₆", "notation": "A star marks what is bound to the surface. The atoms before a grafted atom count the surface's hydrogens that its ligands have taken, and it may be bonded to more. Et is ethyl.", "molecules": ["GaEt₃, triethylgallium (TEGa)", "C₂H₆, ethane"], "structure_from": "r²SCAN+rVV10 in our DFT code relaxed it, after a search with a learned potential. In that functional the step's energy is -0.83 eV, where a negative one is downhill. That doesn't show that the step occurs, and the product may have lower forms.", "series": ["Core levels after a step on several surfaces: first GaEt₃ binds at X–H and loses Et as C₂H₆; and in this step the grafted group loses Et as C₂H₆ to another X–H, changing the surface", "Core levels after a step on hydroxylated α-Al₂O₃(0001), with 15.3 bridging OH per nm²: first MEt₃ binds at O–H and loses Et as C₂H₆; and in this step the grafted group loses Et as C₂H₆ to another O–H, changing the central atom M", "Core levels after a step on hydroxylated α-Al₂O₃(0001), with 15.3 bridging OH per nm²: first GaL₃ binds at O–H and loses L as HL; and in this step the grafted group loses L as HL to another O–H, changing the ligand L", "Core levels after a step on hydroxylated α-Al₂O₃(0001), with 15.3 bridging OH per nm²: GaEt₃ loses one Et after another, the first as it arrives from the gas, changing the number of ligands already lost"], "slab": "The slab was cut from the bulk crystal, with 4 Al–O₃–Al layers, of which the lowest is held. Each outer Al was replaced by three H. Its back is bare and relaxed. Here its cell has 49 Al, 84 O, 24 H, Ga and 2 C in all, on 1.37 nm², which makes 0.73 of the added species per nm².", "definition": "A binding energy is the energy that takes one electron out of that atom's core shell, with the other electrons relaxed and the nuclei held, as in the main line of an X-ray photoelectron spectrum (XPS). It counts from the clean face's vacuum level, with the substrate's own lines held where they are on the clean face, as spectra are aligned in practice. A measured spectrum counts from the sample's Fermi level, and so lies several eV lower, so it's the distances between the lines here, the substrate's included, that compare with one. A shift is this line less the other, so that a positive one is a higher binding energy. Its initial-state part is the change in the depth of the shell's Kohn–Sham level without a hole, and its final-state part is the rest, which is negative where the hole is better screened. Satellites, multiplets and vibrations are left out.", "method": "Plane-wave PAW DFT in VASP 6.6.1, in r²SCAN, HSE06 and PBEsol, all on that one structure, with a cutoff of 450 eV, real-space projectors, Gaussian smearing of 0.05 eV, the Γ point, and the Coulomb kernel cut off across the vacuum. The PAW files are Al_GW, O, H, Ga_d and C. Each energy is the difference of two self-consistent total energies, with and without the hole (ΔSCF). The hole is spherical and has no spin, and the rest of the core is frozen. The runs have no spin. The electron leaves the slab. Our own classical correction turns the thin slab, with a hole in every cell, into a thick solid with one hole. It treats the hole as a charge in a layered dielectric (after Komsa and Pasquarello, Phys. Rev. Lett. 110, 095505, 2013), whose permittivity is the slab's own answer to a field in r²SCAN. With a hole the bands' fillings are held, with few or no empty bands, so VASP's warnings of too few bands and of their order are expected. The energy is minimised until a step gains under 3 meV, or for at most 16 steps (twice, if those still gain over 30), in PBEsol from the ground state's orbitals, and then in each other functional from the last one's. That aims at the state which grows out of the ground state, though where the hole pulls an empty level down, electrons can drift into it. Charges are Bader's, from critic2, and count the hole's own. They're only a rough guide to a shift, since a hole makes its atom's basin swell, and the border between two atoms of one element moves easily. So a species' gain of Bader electrons overstates what the hole draws from the slab, most of all where its atom is bonded to the surface. A bond here is a distance within about 0.4 Å of the sum of two covalent radii.", "scale": "The calculation gives only differences, so each functional is made to match one measured line of each element, which no shift depends on: Ga 2p3/2 at 1116.4 eV from the Fermi level in gallium (as given by the X-Ray Data Booklet), with HSE06 made to match r²SCAN on GaMe3 gas instead; C 1s at 290.84 eV in CH4 gas (as given by Wang and Chong, 2025); O 1s at 539.9 eV in H2O gas (as given by Ozaki et al., 2016); Al 2p3/2 at 72.7 eV from the Fermi level in aluminium (as given by Preobrajenski et al., 2021), with HSE06 made to match r²SCAN on AlCl3 gas instead. ", "known_errors": "Our lab check was on OH, water and small molecules on oxides, half of them on TiO₂. r²SCAN missed 14 measured shifts between two lines of one element in one sample by 0.30 eV on average, or 11% of their mean size (HSE06 by 0.31 eV and PBEsol by 0.29 eV), and by 1.1 at most, and had the right sign in 14 of the 14 of 0.2 eV or more. It missed 4 distances between lines of unlike elements by 0.34 eV on average, or 0.16% (HSE06 by 0.26 eV and PBEsol by 0.53 eV), and by 0.5 at most. That met our own marks. It had no case like this one, with such a species on this sort of substrate, so these values' errors may be larger. The scale of Ga and Al is set in a metallic crystal, and carries over to other materials less well. On such scales r²SCAN's binding energies of gases were off from measurements by -0.1 to +0.1 eV for Sn, -1.2 to -0.3 eV for Ti, -1.1 to -0.3 eV for Cr, +0.3 to +0.4 eV for Fe and +0.2 to +0.9 eV for Co (at most 0.3%), and no other element was tested. A distance between such a line and another element's has that error too, and shifts between like compounds should be surer. On the molecules by which we chose the PAW files, r²SCAN's shifts differed on average from those of all-electron PySCF, whose whole core relaxes, by 0.04 eV for Ga (2%; 4 molecules; 0.29 eV in the final-state part alone), 0.05 eV for C (1%; 10 molecules; 0.03 eV in the final-state part alone), 0.03 eV for O (2%; 8 molecules; 0.05 eV in the final-state part alone) and 0.15 eV for Al (6%; 6 molecules; 0.09 eV in the final-state part alone). In tests on a few insulators and semiconductors, a line moved by 0.03 eV on average and 0.16 at most with the holes twice as far apart, at the same coverage (21 holes, in PBEsol); by 0.03 eV on average and 0.10 at most with a thicker slab (9 holes, in PBEsol); by 0.01 eV on average and 0.08 at most with a finer k-mesh (15 holes, in PBEsol); by 0.03 eV on average and 0.13 at most with a cutoff of 600 eV and exact projectors (9 holes, in r²SCAN). Between our thin slabs of one compound, the distance of the substrate's own lines from each other varies by up to about 0.4 eV (0.7 in SrTiO₃). No shift of a surface species from a free molecule was checked against measurements, and such a one also has the error of the face's vacuum level. The lines are for this coverage, and include the field of the species in the other cells. In three PBEsol tests outside metals, a quarter of the coverage moved a line by 0.14 to 0.37 eV, or 14 to 27% of the species' change to the vacuum level. A line also depends on its structure: bonds 0.02 Å shorter moved one molecule's Hf 4f by 0.22 eV.", "substrate": {"about": "Its own lines are of a hole on one atom near the clean slab's middle, which is only 4 Å under its outermost atoms, moved by their initial-state shifts to the mean of that element's atoms there.", "binding_energy_eV": {"Al 2p3/2": {"r²SCAN": 77.52, "HSE06": 77.42, "PBEsol": 77.28}, "O 1s": {"r²SCAN": 534.24, "HSE06": 534.16, "PBEsol": 534.34}}, "standard_deviation_of_those_atoms'_levels_in_r²SCAN_eV": {"Al": 0.13, "O": 0.04}, "electronic_permittivity_in_the_slab's_middle_in_r²SCAN": 3.1, "change_of_the_vacuum_level_from_the_clean_face's_in_r²SCAN_eV": 0.27}, "lines": [{"line": "Ga 2p3/2", "atom": "Ga1", "which_is": "Ga in C2H5Ga, bonded to C, and to 3 O of the surface", "atoms_like_it_with_itself": 1, "bond_lengths_ang": {"C": [1.96], "surface O": [1.79, 1.82, 2.04]}, "height_over_the_clean_face's_outermost_heavy_atom_ang": 0.8, "binding_energy_eV": {"r²SCAN": 1120.99, "HSE06": 1121.03, "PBEsol": 1120.86}, "shifts": [{"from": "free GaEt3's Ga bonded to 3 C", "eV": {"r²SCAN": -1.77, "HSE06": -1.73, "PBEsol": -1.8}, "initial-state_part_in_r²SCAN_eV": -1.37, "final-state_part_in_r²SCAN_eV": -0.4}], "in_r²SCAN": {"bader_charge_without_and_with_the_hole_e": [1.71, 2.07], "species'_gain_of_bader_electrons_with_the_hole": 0.37, "correction_for_the_hole's_images_already_included_eV": 2.34}}, {"line": "C 1s", "atom": "C2", "which_is": "C in C2H5Ga, bonded to 2 H, C and Ga", "atoms_like_it_with_itself": 1, "bond_lengths_ang": {"H": [1.09, 1.09], "C": [1.53], "Ga": [1.96]}, "height_over_the_clean_face's_outermost_heavy_atom_ang": 2.7, "binding_energy_eV": {"r²SCAN": 288.38, "HSE06": 288.41, "PBEsol": 288.49}, "shifts": [{"from": "free GaEt3's C bonded to 2 H, C and Ga", "eV": {"r²SCAN": -1.1, "HSE06": -1.11, "PBEsol": -1.12}, "initial-state_part_in_r²SCAN_eV": -0.45, "final-state_part_in_r²SCAN_eV": -0.65}], "in_r²SCAN": {"bader_charge_without_and_with_the_hole_e": [-0.34, -1.15], "species'_gain_of_bader_electrons_with_the_hole": 0.2, "correction_for_the_hole's_images_already_included_eV": 2.55}}, {"line": "C 1s", "atom": "C3", "which_is": "C in C2H5Ga, bonded to 3 H and C", "atoms_like_it_with_itself": 1, "bond_lengths_ang": {"H": [1.09, 1.1, 1.1], "C": [1.53]}, "height_over_the_clean_face's_outermost_heavy_atom_ang": 3.2, "binding_energy_eV": {"r²SCAN": 289.46, "HSE06": 289.48, "PBEsol": 289.46}, "shifts": [{"from": "free GaEt3's C bonded to 3 H and C", "eV": {"r²SCAN": -0.86, "HSE06": -0.86, "PBEsol": -0.88}, "initial-state_part_in_r²SCAN_eV": -0.1, "final-state_part_in_r²SCAN_eV": -0.76}], "in_r²SCAN": {"bader_charge_without_and_with_the_hole_e": [0.03, -1.1], "species'_gain_of_bader_electrons_with_the_hole": 0.12, "correction_for_the_hole's_images_already_included_eV": 2.63}}, {"line": "O 1s", "atom": "O4", "which_is": "surface O bonded to H and 2 Al, and to Ga of the species", "atoms_like_it_with_itself": 1, "bond_lengths_ang": {"H": [0.96], "Al": [1.88, 2.08], "species Ga": [2.04]}, "height_over_the_clean_face's_outermost_heavy_atom_ang": 0.1, "binding_energy_eV": {"r²SCAN": 536.78, "HSE06": 536.71, "PBEsol": 536.74}, "shifts": [{"from": "the substrate's own line", "eV": {"r²SCAN": 2.54, "HSE06": 2.56, "PBEsol": 2.4}, "initial-state_part_in_r²SCAN_eV": 1.97, "final-state_part_in_r²SCAN_eV": 0.57}], "in_r²SCAN": {"bader_charge_without_and_with_the_hole_e": [-1.42, -0.9], "correction_for_the_hole's_images_already_included_eV": 2.23}}, {"line": "O 1s", "atom": "O5", "which_is": "surface O bonded to 2 Al, and to Ga of the species", "atoms_like_it_with_itself": 2, "bond_lengths_ang": {"Al": [1.76, 1.86], "species Ga": [1.79]}, "height_over_the_clean_face's_outermost_heavy_atom_ang": 0.0, "binding_energy_eV": {"r²SCAN": 533.82, "HSE06": 533.77, "PBEsol": 533.96}, "shifts": [{"from": "the substrate's own line", "eV": {"r²SCAN": -0.42, "HSE06": -0.39, "PBEsol": -0.38}, "initial-state_part_in_r²SCAN_eV": -0.63, "final-state_part_in_r²SCAN_eV": 0.21}], "in_r²SCAN": {"bader_charge_without_and_with_the_hole_e": [-1.5, -0.86], "range_of_the_like_atoms'_initial-state_shifts_from_this_one_eV": [0.0, 0.21], "correction_for_the_hole's_images_already_included_eV": 2.21}}], "agreement_of_the_functionals": {"shifts_whose_sign_they_agree_on": 5, "shifts_whose_sign_they_disagree_on": 0, "their_mean_span": "0.06 eV, or 5% of the shifts' mean size"}, "clean_face's_top_atoms'_binding_energies_in_r²SCAN_eV": ["O bonded to H and 2 Al, 0.0 Å deep: 535.89", "O bonded to 4 Al, 2.2 Å deep: 534.48"], "structure": {"about": "In Å, with z along the outward normal. The atoms with lines are numbered, and the rest of the species and the slab's nearest atoms follow.", "cell_ang": [[12.576, 0.0, 0.0], [-6.288, 10.891, 0.0], [0.0, 0.0, 21.0]], "atoms": ["Ga1 0.00 0.00 0.00", "C2 -0.16 0.29 1.93", "C3 -1.57 0.71 2.35", "O4 -0.36 1.86 -0.75", "O5 1.53 -0.35 -0.86", "H -1.67 0.82 3.44", "H -1.86 1.66 1.91", "H -2.31 -0.04 2.05", "H 0.13 -0.64 2.44", "H 0.58 1.04 2.24", "H -0.30 2.48 -0.01", "Al 2.64 0.74 -1.70", "O -1.38 -0.86 -0.82", "Al 1.75 -1.81 -1.98", "Al -1.89 2.31 -1.74", "Al 0.89 2.82 -2.10", "H -2.75 0.97 0.05", "O 0.56 -2.70 -0.78", "O 2.93 -0.70 -2.98", "O 0.62 4.26 -0.82", "O 3.13 -2.41 -0.82", "O 2.22 2.28 -0.83", "O -0.73 3.25 -2.95", "O 1.25 1.23 -2.99", "H 1.12 3.97 -0.05", "H -3.71 -1.11 0.05", "O -1.56 0.86 -2.95", "H 3.84 -1.75 -0.74", "O 4.19 0.26 -0.89", "O 0.16 -1.43 -2.97", "O -3.01 1.18 -0.84", "O -2.27 3.84 -0.81", "H -1.54 4.48 -0.80", "H 4.32 0.43 0.04"]}, "run_times": ["the ground state of a slab in VASP, in PBEsol and then r²SCAN and then HSE06, with its answer to a field (160 atoms): 1,416 s on 16 vCPUs (AMD EPYC).", "a core hole of a slab in VASP, in PBEsol and then r²SCAN and then HSE06, 5 runs (160 atoms): 725 to 1,152 s each on 16 vCPUs (AMD EPYC)."]}